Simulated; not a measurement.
{"formula": "C12H16FeN6O2S2", "space_group": "P-1", "property": "band gap", "method": {"name": "HSE06, without phonons or spin–orbit coupling, but for the values that name the coupling", "program": "dft", "known_error": ""}, "notes": ["If this gap lies between the filled and the empty d levels of Fe, HSE06 may overstate it, since in pyrite it sets such levels over 1 eV farther apart than GW does (Zhang and Jiang, 2021, Front. Chem. 9, 747972).", "Coordinates of k are in the reciprocal axes of the conventional cell."], "caution": "The crystal's structure or ground state is in some doubt; see the notes after the results.", "values": {"band_gap_eV": 2.45, "gap_type": "indirect, but nearly direct", "valence_top_at": "zone-boundary point k = (0, 0, 0.5)", "conduction_bottom_at": "zone-boundary point k = (0.5, −0.5, 0)", "least_direct_gap_eV": 2.47, "least_direct_gap_at": "zone-boundary point k = (0.5, −0.5, 0)", "band_gap_with_spin_orbit_eV": 2.44}, "structure": {"cell": {"a": 6.74, "b": 7.611, "c": 9.047, "alpha": 108.07, "beta": 113.39, "gamma": 98.07}, "sites": [["Fe", "1a", 0, 0, 0], ["C", "2i", 0.0987, 0.294, 0.8804], ["C", "2i", 0.1258, 0.8177, 0.7097], ["C", "2i", 0.1893, 0.4789, 0.8988], ["C", "2i", 0.303, 0.3918, 0.1784], ["C", "2i", 0.4007, 0.5755, 0.1957], ["C", "2i", 0.4272, 0.2712, 0.6299], ["O", "2i", 0.2873, 0.9782, 0.1655], ["N", "2i", 0.0584, 0.8771, 0.8107], ["N", "2i", 0.1504, 0.2512, 0.0222], ["N", "2i", 0.3374, 0.6201, 0.0548], ["H", "2i", -0.0206, 0.1804, 0.7535], ["H", "2i", 0.1396, 0.5134, 0.7841], ["H", "2i", 0.2977, 0.1843, 0.6436], ["H", "2i", 0.3247, 0.8611, 0.1113], ["H", "2i", 0.3442, 0.358, 0.2927], ["H", "2i", 0.3452, 0.3348, 0.5382], ["H", "2i", 0.4307, 0.0844, 0.2343], ["H", "2i", 0.5059, 0.1722, 0.5736], ["S", "2i", 0.218, 0.7336, 0.5691]], "relaxed_in": "r²SCAN+rVV10", "starting_structure": "a measured one from the Crystallography Open Database"}, "ground_state": {"method": "r²SCAN+rVV10", "program": "dft", "energy_above_hull_meV_per_atom": 209, "band_gap_eV": 1.17, "magnetic_order": "none", "kind_of_order_is_decided_in_this_method": false}, "notes_on_the_results": {"notes": ["The gap with spin–orbit coupling is HSE06's, less the 0.01 eV that the coupling takes from the gap in r²SCAN on this structure.", "The remaining notes are on the crystal's structure and ground state.", "Its volume ends 12% smaller and its cell's b ends 6% shorter than in the measured structure from which it began. The calculation leaves out thermal and zero-point expansion.", "An atom of Fe has a shortest bond of 1.90 Å, against 2.11 in the starting structure. So it may have ended in a lower spin state than the real crystal's, and then the structure, moments and gap aren't the real one's.", "With one of its ions in another spin state, the crystal lies about as low, and the real one may be in that state."]}, "run_times": {"this_property": ["HSE06 single point with band energies (39 atoms, 45 k-points, bands at 7 k-points): 28 s on 32 vCPUs (AMD EPYC).", "r²SCAN single point, 2 runs (39 atoms): 6 s (36 k-points) and 19 s (112 k-points) on 16 vCPUs (AMD EPYC).", "r²SCAN single point with band energies, 2 runs (39 atoms, 36 k-points): 8 s (bands at 61 k-points) and 13 s (bands at 125 k-points) on 16 vCPUs (AMD EPYC).", "r²SCAN+SOC single point with band energies (39 atoms, 36 k-points, with a search for the band edges over many further k-points): 24 s on 16 vCPUs (AMD EPYC).", "Together these used 34 vCPU-minutes.", "Of these, the runs added for a study of the band edges with spin–orbit coupling (methods run: r²SCAN, r²SCAN+SOC) used 19 vCPU-minutes.", "A calculation may also rest on runs that weren't added for it."]}}